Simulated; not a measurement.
{"film": "amorphous In–Ga–Zn oxide (In:Ga:Zn = 10:1:1)", "defect": "none", "method": "Plane-wave PAW DFT in VASP 6.6.1, with the potentials In_d, Ga_d_GW, Zn, O and H, at 450 eV, in a periodic amorphous cell of about 72 metal atoms, made self-consistent at the one k-point (¼, ¼, ¼). Each run begins with a rough one in PBEsol, which in a charged cell gives a BRMIX warning, as it starts from neutral atoms. Every run is a single point at a structure that r²SCAN relaxed in our DFT code, in a cell that a learned potential had quenched. r²SCAN and LAK are meta-GGAs, and HSE06 is a screened hybrid. A quadrupole coupling, as NMR sees it, is C_Q = eQV_zz/h, where V_zz is the largest principal value in size of the electric field gradient at the nucleus, with the atoms at rest and no spin. η is that tensor's asymmetry, from 0 to 1, and near 1 the sign of C_Q means little. Q is 2.85783 for ²H, −25.58 for ¹⁷O, 772 for ¹¹⁵In, 107 for ⁷¹Ga and 122 for ⁶⁷Zn, in mb (Pyykkö, Mol. Phys. 116, 1328, 2018), the last good to 8%. The cores are frozen, so their polarisation is left out. Semicore r²SCAN frees the s and p shells under the metals' d shells, with their _sv_GW potentials at 520 eV. In, Ga and Zn count as bonded to O within 2.65, 2.35 and 2.5 Å, and to H within 2.45, 2.2 and 2.25, and H to O within 1.3.", "film's_making": "The film is modelled by 7 cubic, periodic and stoichiometric cells of 177 atoms, with no surface and no hydrogen of their own. A learned potential cooled each from a melt, at 30 K/ps from 1,900 to 700 K, at no pressure. Most compositions were cooled more slowly, but those like this one then tend to crystallise. 1 more of this film's cells was dropped for beginning to crystallise. r²SCAN relaxed the cells to zero pressure, though a cube keeps a shear stress of about 1 GPa, and aged them: it put a vacancy (neutral, and +2) or a proton at each O, or a hydride beside each metal atom, relaxed, undid that and relaxed again, and kept any form that was over 0.04 eV lower with no O–O or metal–metal bond. A wider search can still find lower ones. A sputtered or ALD film isn't made so, and its structure may differ.", "known_errors": "Against PySCF's r²SCAN with all electrons in 11 small molecules, the gradients at In, Ga and Zn were on average 10 to 12% too small with the usual potentials, and 2 to 4% with semicore ones, which free the next s and p shells. With either they were about 4% too small at O, and 3% too large at H. In four cells of amorphous InGaZnO₄, semicore potentials raised In's by 10%, Ga's by 9% and Zn's by 4%. No value here is corrected for that. In five defects' cells with the usual potentials, a cutoff of 600 eV or four k-points moved an element's in r²SCAN by under 1% on average. No larger cell was tried, and no second code has repeated a film.", "lab_check": "Against seven measured couplings of Zn, Ga and O in crystalline oxides and hydroxides, r²SCAN's median miss was 20%, which misses our bar of 15%, LAK's 20% and HSE06's 18%. r²SCAN's were 20 to 26% too small at three Ga, 43% at the one Zn, and up to 17% too large at three O. With semicore potentials, which we tried afterwards, its median miss was 18%. We found none at In or H, or in a film.", "series": "Quadrupole couplings: perfect cells of amorphous In–Ga–Zn oxide (In:Ga:Zn = 10:1:1)", "cell": {"name": "cell 1", "atoms": "In60 Ga6 Zn6 O105", "side_Å": 13.34, "film's_density_g/cm³": 6.57}, "¹¹⁵In": {"columns": "the atom (and its neighbours), its shortest and longest bonds in Å, C_Q in MHz in r²SCAN, LAK, HSE06 and semicore r²SCAN, and η in r²SCAN", "rows": ["0 (5 O) 2.06 2.29 181 179 190 201 0.99", "1 (6 O) 2.06 2.43 -194 -192 -201 -197 0.73", "2 (5 O) 2.06 2.33 -321 -320 -340 -348 0.92", "3 (5 O) 2.07 2.24 115 114 120 132 0.66", "4 (5 O) 2.06 2.18 207 203 218 235 0.20", "5 (6 O) 2.08 2.36 -237 -235 -249 -243 0.80", "6 (6 O) 2.09 2.44 262 260 276 283 0.76", "7 (5 O) 2.08 2.21 -201 -198 -211 -226 0.74", "8 (5 O) 2.07 2.28 227 223 240 262 0.20", "9 (5 O) 2.08 2.32 -148 -145 -157 -171 0.81", "10 (6 O) 2.15 2.27 99 99 102 114 0.39", "11 (5 O) 2.06 2.17 -150 -148 -159 -172 0.61", "12 (5 O) 2.00 2.24 205 203 215 224 0.64", "13 (6 O) 2.02 2.49 -349 -350 -368 -358 0.20", "14 (5 O) 2.05 2.27 -181 -180 -192 -200 0.95", "15 (5 O) 2.06 2.21 -280 -278 -298 -305 0.42", "16 (6 O) 2.11 2.32 178 176 188 197 0.80", "17 (5 O) 2.07 2.21 197 195 208 218 0.93", "18 (6 O) 2.08 2.37 -194 -192 -204 -211 0.69", "19 (6 O) 2.15 2.25 143 139 150 151 0.78", "20 (6 O) 2.05 2.32 -182 -182 -191 -188 0.86", "21 (6 O) 2.11 2.31 -121 -120 -129 -136 0.98", "22 (5 O) 2.10 2.19 193 192 202 204 0.59", "23 (6 O) 2.12 2.39 -196 -194 -206 -201 0.31", "24 (6 O) 2.10 2.26 178 175 186 195 0.94", "25 (6 O) 2.06 2.38 233 231 242 253 0.75", "26 (7 O) 2.07 2.57 -360 -358 -381 -381 0.40", "27 (6 O) 2.09 2.42 115 115 121 117 0.60", "28 (6 O) 2.08 2.33 -244 -242 -256 -255 0.56", "29 (5 O) 2.06 2.13 253 248 266 292 0.28", "30 (6 O) 2.15 2.22 -34 -33 -37 -38 0.88", "31 (6 O) 2.15 2.26 -113 112 -119 -138 0.98", "32 (5 O) 2.08 2.25 231 229 242 253 0.67", "33 (5 O) 2.02 2.23 190 187 199 202 0.80", "34 (5 O) 2.00 2.17 -197 -196 -209 214 0.93", "35 (5 O) 2.06 2.21 -178 -174 -189 -190 0.77", "36 (6 O) 2.07 2.33 153 152 160 169 0.03", "37 (5 O) 2.05 2.16 -204 -201 -216 -223 0.86", "38 (6 O) 2.13 2.26 139 138 146 157 0.40", "39 (5 O) 2.07 2.28 138 136 144 151 0.49", "40 (6 O) 2.13 2.29 -219 -217 -232 -237 0.80", "41 (5 O) 2.06 2.28 211 210 222 239 0.38", "42 (6 O) 2.09 2.37 -217 -215 -228 -232 0.85", "43 (6 O) 2.09 2.31 59 59 62 66 0.97", "44 (6 O) 2.08 2.46 -198 -196 -209 -207 0.96", "45 (6 O) 2.10 2.46 188 186 196 196 0.92", "46 (6 O) 2.15 2.32 139 137 147 -148 0.98", "47 (5 O) 2.08 2.19 176 175 187 203 0.14", "48 (6 O) 2.09 2.29 219 218 230 230 0.42", "49 (6 O) 2.10 2.26 195 192 205 206 0.18", "50 (5 O) 2.09 2.22 253 249 266 277 0.93", "51 (6 O) 2.12 2.20 111 109 117 118 0.04", "52 (5 O) 2.04 2.39 -84 -84 -88 -102 0.95", "53 (5 O) 2.05 2.29 193 189 204 202 0.39", "54 (5 O) 2.10 2.22 -117 -114 -126 -135 0.69", "55 (5 O) 2.06 2.21 258 256 272 -272 0.97", "56 (6 O) 2.09 2.57 205 205 214 227 0.41", "57 (5 O) 2.11 2.23 180 177 190 203 0.64", "58 (5 O) 2.05 2.20 -166 -164 -176 -175 0.74", "59 (5 O) 2.08 2.33 350 345 367 401 0.35"], "mean_size_of_C_Q_MHz": {"all": {"r²SCAN": 191, "LAK": 189, "HSE06": 201, "semicore r²SCAN": 208}, "the 30 with 5 O": {"r²SCAN": 199, "LAK": 197, "HSE06": 210, "semicore r²SCAN": 221}, "the 29 with 6 O": {"r²SCAN": 176, "LAK": 175, "HSE06": 185, "semicore r²SCAN": 188}}}, "⁷¹Ga": {"columns": "the atom (and its neighbours), its shortest and longest bonds in Å, C_Q in MHz in r²SCAN, LAK, HSE06 and semicore r²SCAN, and η in r²SCAN", "rows": ["60 (4 O) 1.81 1.88 15.0 14.9 15.5 16.2 0.97", "61 (4 O) 1.79 1.86 -18.5 -18.5 -19.4 -19.5 0.52", "62 (4 O) 1.82 1.89 -20.7 -20.6 -21.7 -22.4 0.15", "63 (4 O) 1.82 1.87 -14.2 -14.2 -14.8 -15.0 0.19", "64 (5 O) 1.86 2.12 -22.0 -22.3 -22.8 -23.4 0.65", "65 (4 O) 1.82 1.84 -11.7 -11.7 -12.2 -13.1 0.53"], "mean_size_of_C_Q_MHz": {"all": {"r²SCAN": 17.0, "LAK": 17.0, "HSE06": 17.7, "semicore r²SCAN": 18.3}, "the 5 with 4 O": {"r²SCAN": 16.0, "LAK": 16.0, "HSE06": 16.7, "semicore r²SCAN": 17.3}}}, "⁶⁷Zn": {"columns": "the atom (and its neighbours), its shortest and longest bonds in Å, C_Q in MHz in r²SCAN, LAK, HSE06 and semicore r²SCAN, and η in r²SCAN", "rows": ["66 (5 O) 1.94 2.32 -17.1 -17.5 -18.0 -17.5 0.34", "67 (4 O) 1.98 2.15 24.4 25.1 24.8 25.6 0.07", "68 (4 O) 1.87 2.20 46.1 46.8 46.5 48.2 0.88", "69 (4 O) 1.90 2.01 17.9 18.2 -18.9 18.1 0.99", "70 (4 O) 1.91 2.13 28.6 29.1 29.0 29.4 0.25", "71 (5 O) 1.90 2.46 21.9 22.3 22.3 22.1 0.90"], "mean_size_of_C_Q_MHz": {"all": {"r²SCAN": 26.0, "LAK": 26.5, "HSE06": 26.6, "semicore r²SCAN": 26.8}, "the 4 with 4 O": {"r²SCAN": 29.2, "LAK": 29.8, "HSE06": 29.8, "semicore r²SCAN": 30.4}}}, "¹⁷O": {"columns": "the atom (and its neighbours), its shortest and longest bonds in Å, C_Q in MHz in r²SCAN, LAK, HSE06 and semicore r²SCAN, and η in r²SCAN", "rows": ["72 (In3Zn) 2.11 2.24 3.50 3.21 3.77 3.48 0.26", "73 (In4) 2.09 2.26 -2.06 -1.89 -2.19 -2.04 0.28", "74 (In3) 2.07 2.26 2.39 2.27 2.46 2.38 0.63", "75 (In3) 2.05 2.21 5.65 5.12 5.98 5.62 0.56", "76 (In3Zn) 2.13 2.25 1.99 1.87 2.05 1.99 0.33", "77 (In3Zn) 1.92 2.28 -2.64 -2.52 -2.80 -2.64 0.89", "78 (In2Ga) 1.79 2.12 4.94 4.65 5.14 4.94 0.34", "79 (In3Zn) 2.11 2.18 1.70 1.56 1.85 1.71 0.69", "80 (In4) 2.16 2.19 -1.45 -1.35 -1.56 -1.44 0.81", "81 (In3Zn) 2.01 2.36 -2.70 -2.61 -2.70 -2.69 0.41", "82 (In3Zn) 2.01 2.16 3.09 3.02 3.25 3.08 0.45", "83 (In3) 2.08 2.15 3.49 3.18 3.70 3.50 0.27", "84 (In2Ga) 1.82 2.28 -4.61 -4.39 -4.77 -4.61 0.86", "85 (In3) 2.06 2.11 6.01 5.56 6.32 5.98 0.11", "86 (In2Ga) 1.86 2.14 4.17 3.80 4.45 4.17 0.35", "87 (In3) 2.14 2.20 -1.98 -1.91 2.18 1.98 1.00", "88 (In2Ga) 1.83 2.13 -4.03 -3.80 -4.19 -4.03 0.92", "89 (In2Zn2) 1.90 2.32 1.97 1.84 2.07 1.97 0.32", "90 (In3) 2.10 2.13 6.05 5.53 6.38 6.05 0.30", "91 (In3Ga) 2.00 2.39 -1.54 -1.36 -1.69 -1.52 0.47", "92 (In3Ga) 1.84 2.33 2.44 2.23 2.51 2.42 0.30", "93 (In3Zn) 2.00 2.49 1.76 1.62 1.86 1.77 0.51", "94 (In3) 2.00 2.15 4.96 4.50 5.29 4.94 0.34", "95 (In2Zn) 1.94 2.06 5.85 5.42 6.10 5.84 0.15", "96 (In4) 2.11 2.33 2.26 2.10 -2.40 -2.24 0.99", "97 (In4) 2.10 2.37 1.34 1.25 1.43 1.33 0.79", "98 (In3Zn) 1.95 2.30 2.21 2.11 2.27 2.20 0.84", "99 (InGa2) 1.82 2.20 4.62 4.39 4.77 4.64 0.39", "100 (In4) 2.12 2.43 2.08 1.93 2.19 2.06 0.40", "101 (In4) 2.15 2.29 1.17 1.14 1.20 1.17 0.36", "102 (In4) 2.13 2.25 2.63 2.40 2.79 2.61 0.95", "103 (In2Ga) 1.81 2.13 4.74 4.45 4.91 4.74 0.26", "104 (In3Ga) 1.89 2.33 -2.31 -2.19 -2.41 -2.31 0.41", "105 (In3Ga) 1.86 2.32 -2.57 -2.42 -2.66 -2.56 0.60", "106 (In3) 2.06 2.13 4.36 4.09 4.59 4.34 0.35", "107 (In3Zn) 1.93 2.32 -2.62 -2.54 -2.74 -2.60 0.45", "108 (In4) 2.14 2.23 2.15 2.02 2.21 2.16 0.78", "109 (In3) 2.04 2.15 4.48 4.17 4.72 4.47 0.35", "110 (In4) 2.08 2.29 -2.13 -1.97 -2.27 -2.11 0.58", "111 (In2Ga) 1.84 2.13 3.30 2.96 3.51 3.30 0.62", "112 (In3Zn) 2.11 2.16 1.76 1.59 1.95 1.76 0.04", "113 (In3Ga) 1.82 2.46 3.44 3.18 3.64 3.44 0.57", "114 (In4) 2.09 2.28 -2.72 -2.49 -2.90 -2.70 0.18", "115 (In3) 2.06 2.10 5.62 5.16 5.96 5.60 0.44", "116 (In3Zn) 2.09 2.21 2.15 1.97 2.33 2.16 0.45", "117 (In4) 2.17 2.33 -2.80 -2.65 -2.95 -2.79 0.81", "118 (In2Zn) 1.93 2.08 4.87 4.48 5.13 4.86 0.43", "119 (In4) 2.17 2.28 -1.34 -1.19 -1.43 -1.34 0.72", "120 (In4) 2.08 2.27 2.02 1.90 2.10 2.02 0.83", "121 (In2Ga) 1.83 2.10 4.82 4.49 5.04 4.82 0.18", "122 (In2Ga) 1.83 2.13 4.66 4.26 4.93 4.66 0.47", "123 (In2GaZn) 1.87 2.46 3.48 3.25 3.72 3.49 0.49", "124 (In3Zn) 2.10 2.20 -1.91 -1.77 -2.07 -1.91 0.66", "125 (In3Ga) 1.89 2.22 -1.80 -1.74 -1.82 -1.82 0.67", "126 (In4) 2.07 2.31 2.37 2.21 2.50 2.35 0.79", "127 (In3Ga) 1.84 2.32 -1.85 -1.77 -1.89 -1.85 0.56", "128 (In3) 2.06 2.18 5.94 5.43 6.29 5.93 0.52", "129 (In4) 2.14 2.33 1.24 1.21 1.25 1.24 0.64", "130 (In3) 2.09 2.18 4.62 4.26 4.93 4.61 0.38", "131 (In3) 2.06 2.19 1.99 1.80 2.18 2.00 0.72", "132 (In4) 2.15 2.23 -1.80 1.70 -1.93 -1.79 0.93", "133 (In2Zn) 1.87 2.32 5.26 4.94 5.47 5.25 0.62", "134 (In3) 2.00 2.18 3.79 3.46 4.04 3.78 0.16", "135 (In3) 2.09 2.21 4.21 3.93 4.44 4.20 0.47", "136 (In3Ga) 1.87 2.25 1.74 1.76 1.69 1.73 0.64", "137 (In4) 2.07 2.19 -1.93 -1.76 -2.07 -1.92 0.49", "138 (In4) 2.16 2.29 -1.70 -1.55 -1.81 -1.70 0.40", "139 (In3) 2.05 2.15 3.56 3.32 3.73 3.56 0.68", "140 (In4) 2.10 2.20 2.52 2.44 2.58 2.51 0.71", "141 (In4) 2.15 2.21 2.04 1.97 2.07 2.03 0.18", "142 (In3) 2.07 2.18 5.54 5.13 5.87 5.54 0.44", "143 (In4) 2.16 2.27 -2.76 -2.55 2.94 -2.75 0.96", "144 (In4) 2.09 2.46 2.24 2.08 -2.39 2.23 0.98", "145 (In3) 2.05 2.12 4.32 3.94 4.63 4.30 0.29", "146 (In3) 2.06 2.18 -3.98 -3.73 -4.23 -3.97 0.85", "147 (In2GaZn) 1.82 2.17 -2.14 -2.00 -2.22 -2.15 0.62", "148 (In3) 2.08 2.27 -2.84 -2.60 -3.05 -2.83 0.59", "149 (In2GaZn) 2.00 2.33 4.25 4.00 4.46 4.26 0.09", "150 (In3Zn) 2.12 2.32 2.23 2.12 2.35 2.21 0.95", "151 (In4) 2.14 2.34 1.05 1.04 1.09 1.05 0.85", "152 (In2Zn) 1.90 2.12 -4.02 -3.72 -4.26 -4.01 0.85", "153 (In3Zn) 1.96 2.24 -1.69 -1.54 -1.81 -1.69 0.26", "154 (In4) 2.11 2.39 3.31 3.08 3.52 3.28 0.31", "155 (In2Ga) 1.87 2.22 6.60 6.18 6.88 6.59 0.37", "156 (In3) 2.06 2.15 2.53 2.13 2.85 2.53 0.78", "157 (In4) 2.18 2.31 1.26 1.10 1.38 1.25 0.42", "158 (In4) 2.10 2.41 2.57 2.28 2.80 2.57 0.45", "159 (In4) 2.11 2.57 1.99 1.85 2.08 1.99 0.66", "160 (In3Ga) 1.84 2.32 -2.63 -2.46 -2.76 -2.65 0.21", "161 (In3) 2.06 2.11 5.17 4.83 5.42 5.16 0.36", "162 (In4) 2.12 2.37 2.53 2.44 2.64 2.50 0.66", "163 (In2GaZn) 1.86 2.57 2.37 2.31 2.41 2.35 0.52", "164 (In4) 2.07 2.33 -2.49 -2.21 -2.67 -2.46 0.31", "165 (In3) 2.08 2.20 6.03 -5.53 6.36 6.03 0.98", "166 (In3Ga) 1.88 2.24 2.31 -2.16 2.47 2.31 0.97", "167 (In4) 2.12 2.24 -1.72 -1.66 -1.79 -1.71 0.79", "168 (In3Zn) 1.98 2.39 -2.18 -2.10 -2.17 -2.16 0.25", "169 (In4) 2.15 2.26 1.81 1.66 1.90 1.79 0.58", "170 (In4) 2.11 2.31 1.83 1.57 2.02 1.82 0.58", "171 (In3) 2.12 2.20 -4.49 -4.17 -4.78 -4.48 0.84", "172 (In3Zn) 1.96 2.18 1.27 1.25 1.30 1.27 0.88", "173 (In4) 2.11 2.32 1.81 1.67 1.99 1.80 0.44", "174 (In4) 2.15 2.42 -3.41 -3.17 -3.60 -3.40 0.82", "175 (In4) 2.12 2.38 3.55 3.22 3.78 3.54 0.09", "176 (In4) 2.13 2.44 1.70 1.62 1.79 1.68 0.43"], "mean_size_of_C_Q_MHz": {"all": {"r²SCAN": 3.03, "LAK": 2.82, "HSE06": 3.2, "semicore r²SCAN": 3.03}, "the 38 with 3 metals": {"r²SCAN": 4.49, "LAK": 4.15, "HSE06": 4.73, "semicore r²SCAN": 4.48}, "the 67 with 4 metals": {"r²SCAN": 2.21, "LAK": 2.07, "HSE06": 2.33, "semicore r²SCAN": 2.2}}}, "run_times": ["r²SCAN ground state, with core levels and field gradients, in VASP (177 atoms): 693 s on 16 vCPUs (AMD EPYC).", "LAK ground state, with core levels and field gradients, in VASP (177 atoms): 907 s on 16 vCPUs (Intel Xeon).", "HSE06 ground state, with core levels and field gradients, in VASP (177 atoms): 4,183 s on 16 vCPUs (AMD EPYC).", "semicore r²SCAN ground state, with core levels and field gradients, in VASP (177 atoms): 2,782 s on 16 vCPUs (Intel Xeon)."]}